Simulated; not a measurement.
{"series": "ZnO with 2n Sc on cation sites and n cation vacancies, in a cell of 48 formula units, stress-free", "what_changes": "the number n", "about": "These values are gathered from the members' own records, and the series may have further members that aren't given here. A pair of members is compared in the methods that have both. The methods disagree on it if two put it in opposite orders, each by more than any stated margin, and it's otherwise too close to tell if one is within that margin. Signs are counted likewise. A percentage is null where the mean size is within the margin. Agreement between methods doesn't show that they're right.", "quantities": [{"quantity": "the rock salt phase's energy over the wurtzite phase's, in meV per formula unit", "methods_and_checks": ["DFT, from structures that the learned potential PET-MAD proposed. Each semilocal functional has its own relaxations, and any other method is a single point on those of r²SCAN+rVV10. Rock salt's cations are always quasi-random. The nearest checks against measurements follow, for r²SCAN+rVV10. The dopant's share past which rock salt is lower than wurtzite, against where it first appears in films: 33% off on 4 values (mark 25%). This missed our marks. It's 49% against 35 to 40% in AlScN, 37% against 58% in ZnMgO, and 19% against 30% in AlCrN."], "members": [{"member": "n = 0 (Zn48O48)", "r²SCAN+rVV10": 151.7, "r²SCAN": 205.9, "PBEsol": 224.2, "LDA": 216.7, "HSE06": 263.4, "RPA@r²SCAN": 161.8}, {"member": "n = 1 (Zn45Sc2O48)", "r²SCAN+rVV10": 98.9, "r²SCAN": 151.9, "PBEsol": 170.0, "LDA": 157.2, "HSE06": 206.2}, {"member": "n = 2 (Zn42Sc4O48)", "r²SCAN+rVV10": 56.7, "r²SCAN": 108.5, "PBEsol": 125.5, "LDA": 109.2, "HSE06": 161.4}, {"member": "n = 3 (Zn39Sc6O48)", "r²SCAN+rVV10": 9.1, "r²SCAN": 58.5, "PBEsol": 73.7, "LDA": 52.2, "HSE06": 107.7}], "agreement": {"margin": 2.0, "all methods": {"on_each_member's_sign": {"agree": 4, "disagree": 0}, "on_each_pair's_order": {"agree": 6, "disagree": 0}}, "r²SCAN against r²SCAN+rVV10": {"on_each_member's_sign": {"agree": 4, "disagree": 0}, "on_each_pair's_order": {"agree": 6, "disagree": 0}, "mean_difference": 52.1, "mean_absolute_difference_as_percent_of_the_mean_size": 65.9, "mean_absolute_difference_in_changes_between_members_as_percent_of_their_mean_size": 3.3}, "PBEsol against r²SCAN+rVV10": {"on_each_member's_sign": {"agree": 4, "disagree": 0}, "on_each_pair's_order": {"agree": 6, "disagree": 0}, "mean_difference": 69.2, "mean_absolute_difference_as_percent_of_the_mean_size": 87.5, "mean_absolute_difference_in_changes_between_members_as_percent_of_their_mean_size": 5.5}, "LDA against r²SCAN+rVV10": {"on_each_member's_sign": {"agree": 4, "disagree": 0}, "on_each_pair's_order": {"agree": 6, "disagree": 0}, "mean_difference": 54.7, "mean_absolute_difference_as_percent_of_the_mean_size": 69.2, "mean_absolute_difference_in_changes_between_members_as_percent_of_their_mean_size": 15.2}, "HSE06 against r²SCAN+rVV10": {"on_each_member's_sign": {"agree": 4, "disagree": 0}, "on_each_pair's_order": {"agree": 6, "disagree": 0}, "mean_difference": 106.0, "mean_absolute_difference_as_percent_of_the_mean_size": 133.5, "mean_absolute_difference_in_changes_between_members_as_percent_of_their_mean_size": 8.9}}}, {"quantity": "the wurtzite phase's gap, in eV", "methods_and_checks": ["DFT, from structures that the learned potential PET-MAD proposed. Each semilocal functional has its own relaxations, and any other method is a single point on those of r²SCAN+rVV10. The gap counts a defect's level. The nearest checks against measurements follow. The HSE06 gap, against AlScN, AlBN, AlYN and ZnMgO films: 12% off on 13 values (mark 10%); the changes are 39% off; 7 of 8 go the right way. This missed our marks."], "members": [{"member": "n = 0 (Zn48O48)", "r²SCAN+rVV10": 1.21, "r²SCAN": 1.26, "PBEsol": 0.72, "LDA": 0.81, "HSE06": 2.57, "G₀W₀@r²SCAN": 3.09}, {"member": "n = 1 (Zn45Sc2O48)", "r²SCAN+rVV10": 1.21, "r²SCAN": 1.19, "PBEsol": 0.65, "LDA": 0.8, "HSE06": 2.5}, {"member": "n = 2 (Zn42Sc4O48)", "r²SCAN+rVV10": 1.57, "r²SCAN": 1.58, "PBEsol": 1.06, "LDA": 1.17, "HSE06": 2.87}, {"member": "n = 3 (Zn39Sc6O48)", "r²SCAN+rVV10": 1.65, "r²SCAN": 1.67, "PBEsol": 1.15, "LDA": 1.24, "HSE06": 2.93}], "agreement": {"margin": 0.03, "all methods": {"on_each_member's_sign": {"agree": 4, "disagree": 0}, "on_each_pair's_order": {"agree": 5, "disagree": 0, "too_close_to_tell": 1}}, "r²SCAN against r²SCAN+rVV10": {"on_each_member's_sign": {"agree": 4, "disagree": 0}, "on_each_pair's_order": {"agree": 5, "disagree": 0, "too_close_to_tell": 1}, "mean_difference": 0.015, "mean_absolute_difference_as_percent_of_the_mean_size": 1.8, "mean_absolute_difference_in_changes_between_members_as_percent_of_their_mean_size": 13.1}, "PBEsol against r²SCAN+rVV10": {"on_each_member's_sign": {"agree": 4, "disagree": 0}, "on_each_pair's_order": {"agree": 5, "disagree": 0, "too_close_to_tell": 1}, "mean_difference": -0.515, "mean_absolute_difference_as_percent_of_the_mean_size": 36.5, "mean_absolute_difference_in_changes_between_members_as_percent_of_their_mean_size": 13.1}, "LDA against r²SCAN+rVV10": {"on_each_member's_sign": {"agree": 4, "disagree": 0}, "on_each_pair's_order": {"agree": 5, "disagree": 0, "too_close_to_tell": 1}, "mean_difference": -0.405, "mean_absolute_difference_as_percent_of_the_mean_size": 28.7, "mean_absolute_difference_in_changes_between_members_as_percent_of_their_mean_size": 2.4}, "HSE06 against r²SCAN+rVV10": {"on_each_member's_sign": {"agree": 4, "disagree": 0}, "on_each_pair's_order": {"agree": 5, "disagree": 0, "too_close_to_tell": 1}, "mean_difference": 1.31, "mean_absolute_difference_as_percent_of_the_mean_size": 92.7, "mean_absolute_difference_in_changes_between_members_as_percent_of_their_mean_size": 14.9}}}, {"quantity": "the barrier to uniform reversal by the layered hexagonal structure, in meV per formula unit", "methods_and_checks": ["DFT, from structures that the learned potential PET-MAD proposed. Each semilocal functional has its own relaxations, and any other method is a single point on those of r²SCAN+rVV10. A barrier is its top over the starting state, so it leaves out the larger climb from any lower structure on the way. Barriers have no measured values. The nearest checks against measurements follow, for r²SCAN+rVV10. The steepest slope of a uniform reversal's energy against its polarisation, in stress-free cells, against alloy films' coercive fields: 4.0 times as large on 9 values (mark 50%). This missed our marks. In clamped AlScN it's 6 times. Films switch by nuclei and moving walls. That slope's relative changes, against those of coercive fields: the changes are 39% off; 12 of 14 go the right way. This met our marks."], "members": [{"member": "n = 0 (Zn48O48)", "r²SCAN+rVV10": 107.6, "r²SCAN": 118.8, "PBEsol": 121.7, "LDA": 124.4, "HSE06": 131.2, "RPA@r²SCAN": 106.7}, {"member": "n = 1 (Zn45Sc2O48)", "r²SCAN+rVV10": 78.6, "r²SCAN": 88.6, "PBEsol": 91.8, "LDA": 92.4, "HSE06": 98.6}, {"member": "n = 2 (Zn42Sc4O48)", "r²SCAN+rVV10": 54.1, "r²SCAN": 63.8, "PBEsol": 66.4, "LDA": 65.8, "HSE06": 73.2}, {"member": "n = 3 (Zn39Sc6O48)", "r²SCAN+rVV10": 42.9, "r²SCAN": 52.0, "PBEsol": 54.6, "LDA": 53.0, "HSE06": 59.4}], "agreement": {"margin": 2.0, "all methods": {"on_each_member's_sign": {"agree": 4, "disagree": 0}, "on_each_pair's_order": {"agree": 6, "disagree": 0}}, "r²SCAN against r²SCAN+rVV10": {"on_each_member's_sign": {"agree": 4, "disagree": 0}, "on_each_pair's_order": {"agree": 6, "disagree": 0}, "mean_difference": 10.0, "mean_absolute_difference_as_percent_of_the_mean_size": 14.1, "mean_absolute_difference_in_changes_between_members_as_percent_of_their_mean_size": 3.0}, "PBEsol against r²SCAN+rVV10": {"on_each_member's_sign": {"agree": 4, "disagree": 0}, "on_each_pair's_order": {"agree": 6, "disagree": 0}, "mean_difference": 12.8, "mean_absolute_difference_as_percent_of_the_mean_size": 18.1, "mean_absolute_difference_in_changes_between_members_as_percent_of_their_mean_size": 3.7}, "LDA against r²SCAN+rVV10": {"on_each_member's_sign": {"agree": 4, "disagree": 0}, "on_each_pair's_order": {"agree": 6, "disagree": 0}, "mean_difference": 13.1, "mean_absolute_difference_as_percent_of_the_mean_size": 18.5, "mean_absolute_difference_in_changes_between_members_as_percent_of_their_mean_size": 10.2}, "HSE06 against r²SCAN+rVV10": {"on_each_member's_sign": {"agree": 4, "disagree": 0}, "on_each_pair's_order": {"agree": 6, "disagree": 0}, "mean_difference": 19.8, "mean_absolute_difference_as_percent_of_the_mean_size": 28.0, "mean_absolute_difference_in_changes_between_members_as_percent_of_their_mean_size": 10.2}}}, {"quantity": "the barrier on the lowest free path found, in meV per formula unit", "methods_and_checks": ["DFT, from structures that the learned potential PET-MAD proposed. Each semilocal functional has its own relaxations, and any other method is a single point on those of r²SCAN+rVV10. A barrier is its top over the starting state, so it leaves out the larger climb from any lower structure on the way. On a free path the rows of atoms needn't reverse in step, so its barrier depends on the cell's size. The main method is r²SCAN+rVV10. The other methods have only the saddle that is highest in the main one. Barriers have no measured values. The nearest checks against measurements follow, for r²SCAN+rVV10. The steepest slope of a uniform reversal's energy against its polarisation, in stress-free cells, against alloy films' coercive fields: 4.0 times as large on 9 values (mark 50%). This missed our marks. In clamped AlScN it's 6 times. Films switch by nuclei and moving walls. That slope's relative changes, against those of coercive fields: the changes are 39% off; 12 of 14 go the right way. This met our marks."], "members": [{"member": "n = 0 (Zn48O48)", "r²SCAN+rVV10": 66.9, "r²SCAN": 61.9, "PBEsol": 59.8, "LDA": 67.2, "HSE06": 55.7}, {"member": "n = 1 (Zn45Sc2O48)", "r²SCAN+rVV10": 53.7, "r²SCAN": 48.1, "PBEsol": 46.3, "LDA": 53.5, "HSE06": 40.5}, {"member": "n = 2 (Zn42Sc4O48)", "r²SCAN+rVV10": 44.5, "r²SCAN": 39.9, "PBEsol": 38.0, "LDA": 44.9, "HSE06": 34.6}, {"member": "n = 3 (Zn39Sc6O48)", "note": "Its own record lists a doubt. In r²SCAN, PBEsol and LDA no saddle was found near the free path's top, so it has no value there.", "r²SCAN+rVV10": 31.7, "HSE06": 42.6}], "agreement": {"margin": 2.0, "all methods": {"on_each_member's_sign": {"agree": 4, "disagree": 0}, "on_each_pair's_order": {"agree": 4, "disagree": 2}}, "HSE06 against r²SCAN+rVV10": {"on_each_member's_sign": {"agree": 4, "disagree": 0}, "on_each_pair's_order": {"agree": 4, "disagree": 2}, "mean_difference": -5.85, "mean_absolute_difference_as_percent_of_the_mean_size": 23.0, "mean_absolute_difference_in_changes_between_members_as_percent_of_their_mean_size": 64.1}, "r²SCAN against r²SCAN+rVV10": {"on_each_member's_sign": {"agree": 3, "disagree": 0}, "on_each_pair's_order": {"agree": 3, "disagree": 0}, "mean_difference": -5.07, "mean_absolute_difference_as_percent_of_the_mean_size": 9.2, "mean_absolute_difference_in_changes_between_members_as_percent_of_their_mean_size": 4.5}, "PBEsol against r²SCAN+rVV10": {"on_each_member's_sign": {"agree": 3, "disagree": 0}, "on_each_pair's_order": {"agree": 3, "disagree": 0}, "mean_difference": -7.0, "mean_absolute_difference_as_percent_of_the_mean_size": 12.7, "mean_absolute_difference_in_changes_between_members_as_percent_of_their_mean_size": 4.0}, "LDA against r²SCAN+rVV10": {"on_each_member's_sign": {"agree": 3, "disagree": 0}, "on_each_pair's_order": {"agree": 3, "disagree": 0}, "mean_difference": 0.167, "mean_absolute_difference_as_percent_of_the_mean_size": 0.5, "mean_absolute_difference_in_changes_between_members_as_percent_of_their_mean_size": 2.7}}}, {"quantity": "the polarisation that reverses by the layered hexagonal structure, in μC/cm²", "methods_and_checks": ["DFT, from structures that the learned potential PET-MAD proposed. Each semilocal functional has its own relaxations, and any other method is a single point on those of r²SCAN+rVV10. The nearest checks against measurements follow, for r²SCAN+rVV10. The polarisation, against the remanent one of AlScN, AlBN, AlYN, AlGdN, GaScN and ZnMgO films: 7% off on 15 values (mark 10%); the changes are 37% off; 6 of 6 go the right way. This met our marks."], "members": [{"member": "n = 0 (Zn48O48)", "r²SCAN+rVV10": 85.4, "r²SCAN": 84.9, "PBEsol": 85.6, "LDA": 88.3}, {"member": "n = 1 (Zn45Sc2O48)", "r²SCAN+rVV10": 81.6, "r²SCAN": 82.0, "PBEsol": 83.2, "LDA": 84.8}, {"member": "n = 2 (Zn42Sc4O48)", "r²SCAN+rVV10": 75.6, "r²SCAN": 76.0, "PBEsol": 77.5, "LDA": 79.0}, {"member": "n = 3 (Zn39Sc6O48)", "r²SCAN+rVV10": 68.0, "r²SCAN": 68.5, "PBEsol": 69.6, "LDA": 71.4}], "agreement": {"margin": 0.3, "all methods": {"on_each_member's_sign": {"agree": 4, "disagree": 0}, "on_each_pair's_order": {"agree": 6, "disagree": 0}}, "r²SCAN against r²SCAN+rVV10": {"on_each_member's_sign": {"agree": 4, "disagree": 0}, "on_each_pair's_order": {"agree": 6, "disagree": 0}, "mean_difference": 0.2, "mean_absolute_difference_as_percent_of_the_mean_size": 0.6, "mean_absolute_difference_in_changes_between_members_as_percent_of_their_mean_size": 5.2}, "PBEsol against r²SCAN+rVV10": {"on_each_member's_sign": {"agree": 4, "disagree": 0}, "on_each_pair's_order": {"agree": 6, "disagree": 0}, "mean_difference": 1.32, "mean_absolute_difference_as_percent_of_the_mean_size": 1.7, "mean_absolute_difference_in_changes_between_members_as_percent_of_their_mean_size": 8.8}, "LDA against r²SCAN+rVV10": {"on_each_member's_sign": {"agree": 4, "disagree": 0}, "on_each_pair's_order": {"agree": 6, "disagree": 0}, "mean_difference": 3.23, "mean_absolute_difference_as_percent_of_the_mean_size": 4.2, "mean_absolute_difference_in_changes_between_members_as_percent_of_their_mean_size": 2.9}}}]}